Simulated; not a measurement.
{"material": "amorphous Si₅₂Al₃₄La₁₄ oxynitride with 10% N", "family": "silicate glasses and oxynitrides", "design": {"base": "Si", "second": "La", "second_percent": 14, "third": "Al", "third_percent": 34, "fourth": null, "fourth_percent": 0, "nitrogen": 10}, "nominal_atomic_percent": {"Al": 12.7, "La": 5.23, "N": 6.26, "O": 56.37, "Si": 19.43}, "method": "One cell of this glass, which learned potentials quenched from the melt and DFT then relaxed. One cell's values scatter about the glass's. Springs kept the hot anions from pairing. So fast a quench leaves more disorder than a real glass has, and the composition may really crystallise or unmix. VASP then calculated the cells in r²SCAN+rVV10 at one k-point, without spin. A cell counts as relaxed if no force is over 0.15 eV/Å. A learned potential proposes how the ions follow a strain or a field, and directions in which it slides are pinned. That can leave one cell's modulus a fifth too high. The moduli are Voigt's averages, an upper bound. Neighbours are counted within 1.32 times the cation's usual distance to its three nearest anions, and their means are over the cations. The mean bond length averages each kind of bond's median. The formation energy is from the elements' crystals and molecules, whose runs had their own cutoff and k-meshes, with no correction. The electrons' responses are plain r²SCAN's. The spectrum is of independent electrons on a finer mesh, with the empty bands raised by HSE06's shift. Tauc's line is fitted where α is 30,000 to 200,000 per cm, and no gap is given where it ends well below the cells' lowest transitions. The index is at 633 nm, from ε∞ in a finite field, with that spectrum's dispersion.", "check_against_measurements": {"summary": "Against measurements on dense films and bulk glasses of oxides and oxynitrides, this method's mean error, and its root-mean-square error in a change, were: density 1% low and 5% (45 cases); Young's modulus 18% low and 21% (29 cases); index 1% high and 3% (34 cases); dielectric constant κ 3% low and 37% (76 cases); Tauc gap 13% low and 23% (31 cases, and 1 with no value). Over amorphous materials of all sorts, they were 1% high and 2% for 50 bond lengths, and 1% high and 13% for 53 coordination numbers. No formation energy or thermal conductivity was compared.", "properties": {"density": {"bar": "met", "least_change_taken_as_resolved": "12%"}, "Young's modulus": {"bar": "missed, with an error in a change of 21% (23% among films), against a bar of 11% and 64% for predicting no change", "least_change_taken_as_resolved": "26%"}, "refractive index": {"bar": "missed, with an error in a change of 4.1% among films, against a bar of 3.5% and 19% for predicting no change", "least_change_taken_as_resolved": "7%"}, "dielectric constant κ": {"bar": "missed, with an error in a change of 37% (45% among films), against a bar of 15% and 90% for predicting no change", "least_change_taken_as_resolved": "57%"}, "Tauc gap": {"bar": "missed, with an error in a change of 23%, against a bar of 9% and 39% for predicting no change", "least_change_taken_as_resolved": "26%"}, "mean bond length": {"bar": "missed, with an error in a change of 2.7% among films, against a bar of 2% and 22% for predicting no change", "least_change_taken_as_resolved": "4%"}, "mean coordination number": {"bar": "missed, with an error in a change of 13% (15% among films), against a bar of 10% and 69% for predicting no change", "least_change_taken_as_resolved": "17%"}}}, "doubts": [], "atoms_in_the_cell": {"Al": 13, "La": 5, "N": 6, "O": 56, "Si": 19}, "density_g_per_cm3": 3.133, "youngs_modulus_gpa": 95.39, "mean_coordination": 4.432, "mean_bond_length_angstrom": 1.876, "formation_energy_ev_per_atom": -2.944, "static_dielectric_constant": 7.012, "refractive_index": 1.649, "tauc_gap_ev": 5.824, "bulk_modulus_gpa": 62.492, "shear_modulus_gpa": 38.291, "electronic_dielectric_constant": 2.678, "hse06_gap_between_levels_at_gamma_ev": 4.63, "failures": [], "structure_from_the_learned_potential": {"cubic_cell_side_angstrom": 11.119, "positions_angstrom": {"Al": [[10.013, 8.893, 6.013], [1.959, 5.225, 6.77], [10.847, 1.953, 6.775], [0.514, 5.234, 2.021], [6.251, 5.317, 0.284], [1.874, 3.901, 3.656], [2.256, 8.485, 11.049], [7.868, 1.86, 8.449], [2.617, 3.247, 0.702], [4.708, 3.092, 4.257], [7.402, 10.872, 5.873], [7.342, 2.069, 0.205], [7.596, 6.923, 2.347]], "La": [[1.553, 10.65, 7.902], [1.589, 8.738, 2.965], [6.448, 6.229, 5.2], [10.797, 2.09, 10.134], [9.004, 4.672, 7.258]], "N": [[0.173, 3.733, 3.03], [2.355, 4.662, 1.902], [2.217, 5.076, 5.017], [1.412, 0.073, 3.545], [7.121, 1.195, 6.849], [1.107, 1.911, 8.023]], "O": [[4.293, 6.92, 5.576], [4.678, 4.861, 4.102], [8.641, 9.823, 6.352], [8.547, 1.847, 10.112], [10.958, 9.431, 4.577], [9.542, 2.219, 7.888], [1.834, 3.298, 10.232], [6.49, 10.391, 4.476], [3.233, 9.387, 7.013], [0.655, 8.966, 0.582], [3.307, 6.864, 3.125], [2.45, 6.958, 0.692], [10.764, 5.559, 0.583], [2.282, 6.948, 7.577], [7.023, 3.383, 8.031], [9.635, 7.323, 5.429], [2.66, 8.745, 9.384], [9.078, 6.439, 9.776], [4.254, 2.858, 0.277], [7.1, 6.371, 7.408], [0.03, 0.413, 5.962], [4.839, 5.767, 1.155], [0.07, 8.53, 7.372], [3.618, 1.792, 9.023], [0.384, 6.608, 3.28], [10.318, 3.02, 5.486], [7.115, 5.329, 2.898], [8.179, 9.884, 2.511], [4.266, 0.19, 11.029], [7.066, 8.048, 9.46], [9.52, 5.159, 4.503], [0.437, 6.845, 9.494], [11.076, 10.639, 9.773], [3.848, 0.403, 2.558], [7.916, 1.192, 1.586], [2.712, 4.143, 7.854], [8.643, 3.172, 3.171], [7.298, 3.967, 5.648], [7.437, 6.834, 0.607], [7.103, 3.763, 0.908], [9.218, 8.842, 10.876], [6.094, 5.588, 9.724], [9.187, 7.237, 2.801], [10.107, 10.969, 1.04], [4.807, 7.476, 8.325], [9.768, 0.534, 3.579], [10.382, 4.344, 9.357], [1.892, 1.831, 1.457], [5.697, 9.963, 1.842], [5.994, 2.808, 3.126], [5.029, 2.723, 5.915], [2.996, 2.483, 3.783], [3.178, 9.393, 1.169], [0.246, 5.751, 7.102], [6.579, 7.983, 3.306], [6.142, 1.654, 10.109]], "Si": [[9.962, 3.647, 4.014], [8.234, 7.628, 10.476], [3.553, 5.966, 4.536], [2.351, 2.842, 8.706], [10.016, 6.634, 4.022], [4.561, 1.661, 10.364], [6.523, 2.788, 6.527], [10.517, 5.723, 10.147], [4.289, 10.564, 1.339], [3.355, 6.035, 1.652], [11.1, 11.072, 4.379], [3.401, 8.157, 8.004], [7.212, 3.713, 2.647], [8.966, 0.145, 2.187], [6.683, 9.607, 3.094], [10.534, 9.824, 11.063], [6.246, 6.818, 8.703], [0.633, 7.107, 7.907], [2.436, 1.166, 2.831]]}}, "structure_relaxed_by_dft": {"cubic_cell_side_angstrom": 11.07, "positions_angstrom": {"Al": [[9.954, 8.874, 5.994], [1.964, 5.215, 6.753], [10.761, 1.929, 6.752], [0.52, 5.218, 2.03], [6.233, 5.284, 0.286], [1.873, 3.878, 3.658], [2.232, 8.436, 10.984], [7.766, 1.831, 8.466], [2.627, 3.227, 0.692], [4.679, 3.06, 4.257], [7.314, 10.827, 5.875], [7.287, 2.044, 0.212], [7.546, 6.892, 2.327]], "La": [[1.624, 10.654, 7.856], [1.586, 8.697, 2.954], [6.462, 6.186, 5.184], [10.75, 2.062, 10.07], [8.958, 4.627, 7.261]], "N": [[0.174, 3.722, 3.046], [2.359, 4.63, 1.909], [2.217, 5.063, 5.003], [1.42, 0.05, 3.526], [7.027, 1.18, 6.866], [1.101, 1.952, 7.948]], "O": [[4.312, 6.878, 5.572], [4.67, 4.823, 4.074], [8.575, 9.795, 6.326], [8.519, 1.861, 10.103], [10.888, 9.383, 4.538], [9.465, 2.165, 7.878], [1.838, 3.286, 10.182], [6.429, 10.373, 4.45], [3.272, 9.368, 6.966], [0.643, 8.925, 0.579], [3.31, 6.843, 3.117], [2.433, 6.914, 0.679], [10.713, 5.56, 0.601], [2.277, 6.942, 7.513], [6.974, 3.385, 8.016], [9.554, 7.301, 5.427], [2.658, 8.719, 9.327], [9.055, 6.436, 9.708], [4.266, 2.837, 0.238], [7.104, 6.344, 7.384], [0.025, 0.403, 5.934], [4.832, 5.75, 1.154], [0.079, 8.523, 7.328], [3.585, 1.756, 8.95], [0.383, 6.586, 3.294], [10.226, 3.004, 5.487], [7.078, 5.296, 2.867], [8.168, 9.819, 2.522], [4.285, 0.171, 10.944], [7.019, 8.031, 9.415], [9.443, 5.14, 4.495], [0.471, 6.835, 9.463], [11.064, 10.607, 9.718], [3.858, 0.401, 2.522], [7.819, 1.156, 1.594], [2.759, 4.167, 7.845], [8.6, 3.141, 3.151], [7.228, 3.925, 5.618], [7.413, 6.799, 0.591], [7.055, 3.728, 0.902], [9.166, 8.844, 10.808], [6.063, 5.546, 9.682], [9.136, 7.199, 2.786], [10.055, 10.953, 1.021], [4.788, 7.422, 8.282], [9.73, 0.559, 3.557], [10.35, 4.331, 9.322], [1.896, 1.81, 1.429], [5.697, 9.894, 1.803], [5.955, 2.758, 3.122], [4.95, 2.704, 5.926], [2.982, 2.452, 3.778], [3.166, 9.344, 1.141], [0.242, 5.734, 7.078], [6.538, 7.942, 3.3], [6.144, 1.629, 9.987]], "Si": [[9.902, 3.63, 4.01], [8.2, 7.616, 10.419], [3.56, 5.934, 4.525], [2.345, 2.853, 8.652], [9.955, 6.615, 4.022], [4.556, 1.636, 10.27], [6.453, 2.763, 6.531], [10.487, 5.716, 10.107], [4.289, 10.499, 1.309], [3.345, 6.006, 1.649], [11.049, 11.024, 4.351], [3.405, 8.127, 7.951], [7.165, 3.676, 2.639], [8.916, 0.147, 2.18], [6.657, 9.564, 3.083], [10.494, 9.801, 11.006], [6.224, 6.779, 8.668], [0.635, 7.1, 7.868], [2.439, 1.148, 2.807]]}}, "run_times": ["melt and quench on the learned potential PET-MAD-S 1.6 (with VASP's single points, to correct its pressure), 6 runs (99 atoms): 4,453 to 6,354 s each on 4 vCPUs (Intel Xeon).", "r²SCAN+rVV10 relaxation in VASP, 6 runs (99 atoms): 245 to 459 s each on 16 vCPUs (AMD EPYC, Intel Xeon).", "r²SCAN response to a field in VASP, 4 runs (99 atoms): 1,631 to 2,828 s each on 16 vCPUs (AMD EPYC, Intel Xeon).", "a step, with no result: 2,841 s on 16 vCPUs (AMD EPYC).", "r²SCAN+rVV10 force constants in VASP, 4 runs (99 atoms): 512 to 738 s each on 16 vCPUs (AMD EPYC, Intel Xeon).", "r²SCAN+rVV10 elastic constants in VASP, 6 runs (99 atoms): 808 to 1,392 s each on 16 vCPUs (AMD EPYC, Intel Xeon).", "HSE06 levels in VASP, 4 runs (99 atoms): 186 to 366 s each on 16 vCPUs (AMD EPYC, Intel Xeon).", "r²SCAN optical spectrum in VASP, 4 runs (99 atoms): 932 to 1,461 s each on 16 vCPUs (AMD EPYC)."]}